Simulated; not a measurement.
{"formula": "K3MnO4", "space_group": "P2_13", "property": "effective masses", "method": {"name": "r²SCAN+U without spin–orbit coupling or phonons, as the bare bands' conductivity masses, averaged over each edge's carriers at 300 K", "program": "The DFT code and BoltzTraP2 26.3.1"}, "notes": ["The distance to the next band is the least at one k-point, among the states within 0.1 eV of the edge.", "A density-of-states mass is that of one band with both spins which would hold as many carriers.", "The moments are held in their order, which a real crystal may have lost at 300 K. Another order, even of nearly the same energy, can halve or double a heavy mass.", "These masses can depend strongly on the U, and with the same U two codes differed by a quarter in one of our tests. Real carriers in such a crystal may hop as small polarons, which are left out.", "The remaining notes are on the crystal's structure and ground state.", "In our tests on oxides, the gap in r²SCAN with a U missed measured ones by 0.5 eV on average, and was about as often too wide as too narrow.", "r²SCAN+U can choose the wrong magnetic order, or give one to a crystal that really has none."], "caution": "Some of these results are doubtful; see the notes after them.", "values": {"electron_mass_mₑ": 9.0, "electron_density_of_states_mass_mₑ": 9.0, "effective_density_of_conduction_states_at_300_K_per_cm3": 6.7e+20, "conduction_bottom_at": "R", "distance_to_the_next_conduction_band_of_its_spin_eV": 0.0, "distance_to_the_conduction_bottom_of_the_other_spin_eV": 0.7, "hole_mass_mₑ": 8.7, "hole_density_of_states_mass_mₑ": 7.0, "effective_density_of_valence_states_at_300_K_per_cm3": 4.6e+20, "valence_top_at": "Γ", "distance_to_the_next_valence_band_of_its_spin_eV": 0.0, "distance_to_the_valence_top_of_the_other_spin_eV": 1.24}, "structure": {"cell": {"a": 8.208}, "sites": [["K", "4a", 0.0133, 0.0133, 0.0133], ["K", "4a", 0.5357, 0.5357, 0.5357], ["K", "4a", 0.7851, 0.7851, 0.7851], ["Mn", "4a", 0.2359, 0.2359, 0.2359], ["O", "4a", 0.3536, 0.3536, 0.3536], ["O", "12b", 0.0362, 0.2515, 0.289]], "relaxed_in": "r²SCAN+U (U = 1.7 eV on Mn)", "starting_structure": "a calculated one from the Materials Cloud three-dimensional crystals database, as copied in the data set Massive Atomic Diversity"}, "ground_state": {"method": "r²SCAN+U", "program": "dft", "energy_above_hull_meV_per_atom": 19, "magnetic_order": "ferromagnetic", "kind_of_order_is_decided_in_this_method": false}, "notes_on_the_results": {"notes": ["Four bands of one spin meet at the conduction bottom, to within 5 meV.", "Two bands of one spin meet at the valence top, to within 5 meV.", "The remaining notes are on the crystal's structure and ground state.", "The crystal lies 19 meV per atom above another structure of this formula, one built by analogy with a form of K₃CrO₄, in space group Pnma.", "The magnetic order is undecided, since the lowest states are too close to rank with confidence.", "The gap depends on the order: in r²SCAN+U and on the same k-points, another state, with opposed spins and no net moment, has a gap that is 0.12 eV wider."], "on_the_method": {"known_error": "We have no test on magnets or on bands as narrow as its electrons' and holes', whose masses depend strongly on the functional and the U, and whose real carriers often hop as small polarons."}}, "run_times": {"this_property": ["r²SCAN+U single point with band energies, 6 runs (32 atoms, 5×5×5 k-mesh, spin-polarised): from 24 s (bands at 1 k-point) to 4.9 min (bands at 320 k-points) on 16 vCPUs (AMD EPYC), summing to 12 min.", "BoltzTraP2, band interpolation and Boltzmann transport (32 atoms, 20 bands, 127 irreducible k-points): 4 s on 4 vCPUs (Intel Xeon).", "Together these used 3.3 vCPU-hours."]}}